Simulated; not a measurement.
{"formula": "FeRhIrPd", "space_group": "P4mm", "property": "relaxed structure and formation energy", "method": {"name": "r²SCAN", "program": "dft", "known_error": "On magnetic metals in our tests, it missed measured formation enthalpies by 0.08 eV per atom and volumes by 2% on average. Its competing phases and elements may have used any of our builds. Put on one zero, their energies agreed within 0.13 meV per atom in nine of ten, but about one magnetic run in fifty ended in another state."}, "notes": ["A learned potential took the relaxation's first steps, and DFT finished it. No distortion of lower symmetry was looked for, except any that an order of spins or orbitals brings, so the crystal may be unstable against one.", "The values with spin–orbit coupling rest on a further run, with no atom moved and the spins started along c. All the others leave it out.", "The hull is built from a list of measured and predicted phases of these elements, in the same method. Most of those were relaxed by a learned potential and then loosely by DFT, which in a few left the potential's cell as it was.", "In our tests the cohesive energies of 22 transition metals missed by 0.4 eV per atom on average, and a compound carries its elements' errors in proportion.", "The states at the Fermi level are averaged over about 0.1 eV.", "Our list of phases has no other structure of this formula, so none was compared.", "r²SCAN puts the magnetic metals Cr, Fe and Co too low in energy beside many of their compounds, so one that has been made can seem unstable, most of all where that element is among its competing phases. In our tests, the formation energies of CoSb, Co₂P, Zr₂Co, HfCo₂, FeGe, FeSi and Cr₃Si lay about 0.1 to 0.2 eV per atom above measured ones, but those of Pt's alloys with Cr or Fe (CrPt₃, FePt, FePt₃ and Fe₃Pt) lay about as far below.", "r²SCAN can give a metal moments that are too large, or that the real one lacks, and can choose the wrong order."], "caution": "Some of these results are doubtful; see the notes after them.", "structure": {"cell": {"a": 2.73, "c": 7.434}, "sites": [["Fe", "1a", 0, 0, 0], ["Rh", "1a", 0, 0, 0.4847], ["Ir", "1b", 0.5, 0.5, 0.2321], ["Pd", "1b", 0.5, 0.5, 0.7544]], "relaxed_in": "r²SCAN", "before_relaxation": {"source": "a calculated one from the Alexandria database", "space_group": "P4mm", "cell": {"a": 2.73, "c": 7.56}, "sites": [["Fe", "1a", 0, 0, 0], ["Rh", "1a", 0, 0, 0.4853], ["Ir", "1b", 0.5, 0.5, 0.2356], ["Pd", "1b", 0.5, 0.5, 0.7556]]}}, "values": {"formation_energy_eV_per_atom": -0.053, "energy_above_hull_meV_per_atom": 90, "cohesive_energy_eV_per_atom": 5.38, "band_gap_eV": 0.0, "states_at_fermi_level_per_eV_per_atom": 1.03, "unenhanced_sommerfeld_coefficient_mJ_per_K2_per_mol_of_atoms": 2.42, "density_g_per_cm3": 13.71, "volume_Å3_per_atom": 13.85, "magnetic_order": "antiferromagnetic", "kind_of_order_is_decided_in_this_method": true, "net_moment_μB_per_formula_unit": 0.0, "formation_energy_with_spin_orbit_eV_per_atom": -0.054, "band_gap_with_spin_orbit_eV": 0.0, "states_at_fermi_level_with_spin_orbit_per_eV_per_atom": 1.0, "dimensions_of_bonding": 3, "is_polar": true, "nearest_neighbours_Å": {"Fe–Ir": 2.59, "Fe–Pd": 2.66, "Rh–Ir": 2.69}, "neighbours": {"Fe": "4 Ir at 2.59 Å, 4 Pd at 2.66 Å and 4 Fe at 2.73 Å [cuboctahedron]", "Rh": "4 Ir at 2.69 Å, 4 Rh at 2.73 Å and 4 Pd at 2.78 Å [cuboctahedron]", "Ir": "4 Fe at 2.59 Å, 4 Rh at 2.69 Å and 4 Ir at 2.73 Å [cuboctahedron]", "Pd": "4 Fe at 2.66 Å, 4 Pd at 2.73 Å and 4 Rh at 2.78 Å [cuboctahedron]"}, "shortest_distances_of_other_pairs_Å": {"Ir–Pd": 3.55, "Fe–Rh": 3.6}, "lowest_mixture_of_other_formulas": [{"formula": "FeRh", "space_group": "Pm-3m", "share_of_atoms": 0.333, "formation_energy_eV_per_atom": -0.235, "structure_is_from": "the Materials Project"}, {"formula": "Fe2Pd7", "space_group": "Fmmm", "share_of_atoms": 0.321, "formation_energy_eV_per_atom": -0.157, "structure_is_by_analogy": true}, {"formula": "RhIr2", "space_group": "Immm", "share_of_atoms": 0.25, "formation_energy_eV_per_atom": -0.027, "structure_is_from": "Alexandria"}, {"formula": "FeIr7", "space_group": "Fm-3m", "share_of_atoms": 0.095, "formation_energy_eV_per_atom": -0.071, "structure_is_from": "Alexandria"}], "energy_above_that_mixture_meV_per_atom": 90}, "notes_on_the_results": {"notes": ["The formation energy is relative to ferromagnetic bcc Fe, fcc Rh, fcc Ir and fcc Pd (ferromagnetic in r²SCAN, unlike the real metal; the moments lower that metal by about 10 meV per Pd atom).", "Against the structure on which the magnetic orders were first compared, the lowest one's relaxation strains the crystal by up to 1.8% and shifts atoms by up to 0.05 Å."]}, "run_times": {"relaxation_and_ground_state": ["The learned potential PET-OMat, first guess at the structure, which DFT may not use (4 atoms): 8 s on 4 vCPUs (Intel Xeon).", "r²SCAN single point, 15 runs: from 7 s (4 atoms, 588 k-points, light settings) to 47 s (8 atoms, 810 k-points, spin-polarised) on 4 vCPUs (AMD EPYC), summing to 4.6 min.", "r²SCAN single point, 3 runs (16 atoms, spin-polarised, light settings): from 18 s (192 k-points) to 19 s (150 k-points) on 16 vCPUs (AMD EPYC), summing to 55 s.", "r²SCAN relaxation (4 atoms, 726 k-points, spin-polarised, 5 steps): 23 s on 4 vCPUs (AMD EPYC).", "r²SCAN relaxation, 6 runs (spin-polarised): from 13 s (8 atoms, 400 k-points, 6 steps) to 22 s (4 atoms, 3,888 k-points, 5 steps) on 16 vCPUs, summing to 1.7 min.", "r²SCAN single point (4 atoms, 588 k-points, spin-polarised, light settings): 20 s on 4 vCPUs (AMD EPYC).", "r²SCAN single point with band energies (8 atoms, 810 k-points, bands at 175 k-points, spin-polarised): 22 s on 16 vCPUs (AMD EPYC).", "r²SCAN single point with density of states (8 atoms, 216 k-points, 1,728-point k-mesh for the density of states, spin-polarised): 11 s on 16 vCPUs (AMD EPYC).", "r²SCAN+SOC single point with density of states (8 atoms, 216 k-points, 1,728-point k-mesh for the density of states): 31 s on 16 vCPUs (AMD EPYC).", "Together these used 81 vCPU-minutes."]}}